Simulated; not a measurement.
{"formula": "C12H6O3", "space_group": "C2/c", "property": "band gap", "method": {"name": "HSE06, without phonons or spin–orbit coupling, but for the values that name the coupling", "program": "dft", "known_error": ""}, "notes": ["HSE06's band edges were sought on its k-mesh, at points where the ground state's bands lie at or near their edges, and where its own levels pointed to a narrower gap. So a place that symmetry doesn't fix is usually taken from those bands, and is only rough.", "Coordinates of k are in the reciprocal axes of the conventional cell."], "values": {"band_gap_eV": 3.93, "gap_type": "direct", "valence_top_at": "near k = (0, 0.5, 0)", "conduction_bottom_at": "near k = (0, 0.5, 0)", "least_direct_gap_eV": 3.93, "band_gap_with_spin_orbit_eV": 3.93}, "structure": {"cell": {"a": 15.003, "b": 8.669, "c": 6.915, "beta": 116.89}, "sites": [["C", "8f", 0.0506, 0.0089, 0.2646], ["C", "8f", 0.0508, 0.2968, 0.2638], ["C", "8f", 0.0771, 0.4478, 0.271], ["C", "8f", 0.1013, 0.153, 0.278], ["C", "8f", 0.1168, 0.1044, 0.7835], ["C", "8f", 0.1942, 0.1151, 0.304], ["H", "8f", 0.1133, 0.2283, 0.7847], ["H", "8f", 0.1441, 0.5047, 0.2881], ["H", "8f", 0.2416, 0.3181, 0.6757], ["O", "4e", 0, 0.5404, 0.25], ["O", "8f", 0.2045, 0.0413, 0.808]], "relaxed_in": "r²SCAN+rVV10", "starting_structure": "a measured one from the Crystallography Open Database"}, "ground_state": {"method": "r²SCAN+rVV10", "program": "dft", "energy_above_hull_meV_per_atom": 368, "band_gap_eV": 3.15, "magnetic_order": "none"}, "notes_on_the_results": {"notes": ["Spin–orbit coupling doesn't change the gap in r²SCAN on this structure, and so is taken not to change HSE06's.", "The remaining notes are on the crystal's structure and ground state.", "Its volume ends 6% smaller than in the measured structure from which it began. The calculation leaves out thermal and zero-point expansion."]}, "run_times": {"this_property": ["HSE06 single point with band energies (42 atoms, 16 k-points, bands at 5 k-points): 25 s on 16 vCPUs (AMD EPYC).", "r²SCAN single point (42 atoms, 30 k-points): 10 s on 4 vCPUs (AMD EPYC).", "r²SCAN single point (42 atoms, 126 k-points): 11 s on 16 vCPUs (AMD EPYC).", "r²SCAN single point with band energies, 3 runs (42 atoms, 30 k-points): from 9 s (bands at 77 k-points) to 14 s (bands at 34 k-points) on 16 vCPUs (AMD EPYC), summing to 33 s.", "r²SCAN+SOC single point with band energies (42 atoms, 30 k-points, with a search for the band edges over many further k-points): 13 s on 16 vCPUs (AMD EPYC).", "Together these used 23 vCPU-minutes.", "Of these, the runs added for a study of the band edges with spin–orbit coupling (methods run: r²SCAN, r²SCAN+SOC) used 16 vCPU-minutes.", "A calculation may also rest on runs that weren't added for it."]}}